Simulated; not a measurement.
{"material": "amorphous SiO₂/largely crystalline HfO₂ with an oxide layer of 75% Li and 25% Al", "family": "dipole layers between amorphous silica and largely crystalline hafnia", "design": {"dopant": "Al", "codopant": "Li", "share": 75}, "added_cations_1e14_per_cm2": {"Al": 1.81, "Li": 5.44}, "method": "Learned potentials made this structure. NEP89 quenched the two films, and PET-MAD relaxed them, and then, with every mass set to 25 u, melted the middle of the stack at 5000 K, held it at 3200 K for 4.5 ps, cooled it to 1400 K in 9 ps and then to 100 K, and relaxed it. r²SCAN at 500 eV (PAW, Γ point, dipole correction) then relaxed it for up to 12 steps, towards 0.12 eV/Å. Atoms tagged 0 stayed where the potentials put them, and those tagged 2 moved as one body. The undoped stacks' and crystalline oxides' values were calculated beforehand in the DFT code, with the same PAW files. A threshold shift is the vacuum step of a blank, which is the same stack with a layer of HfO₂, less this stack's.", "check_against_measurements": "This method missed its check: for six elements, differences between mean shifts were 0.32 V off, where 0.25 was allowed and predicting no change gives 0.44. That supports a large change's direction, and not its size. The other quantities are unchecked. Measured with Al alone, in other stacks: +40 mV for each 10¹⁴/cm² (Suarez-Segovia et al., IEEE Electron Device Letters), and +0.12 V for 0.56 nm of its oxide (Zheng et al., IEEE Transactions on Electron Devices, 2022). No measured shift was compared for Li.", "limits": "There is no silicon channel, gate metal or fixed charge, and the layer was put at the interface by hand. The potentials have no explicit long-range electrostatics. PET-MAD's energies favour large dipoles more than r²SCAN's do, so it probably exaggerates differences between layers. The slab's free faces can set its gap. The melt's height is fixed by an assumed volume for each oxide, which the added thickness mostly repeats.", "note": "This is one small glass. Its step scatters from glass to glass by 0.6 to 1.2 V, depending on the layer, so only the mean of many is a prediction. A state's shares are as the DFT code divides it among the atoms, and another division would give other shares.", "zero_of_the_shifts": "The blank only adds HfO₂ to HfO₂, which should shift nothing, yet its vacuum step lies 0.26 ± 0.05 V from that of the stack with no layer, for an unknown cause. So the zero of these shifts is unsure by about that much, and those from the blank were mostly more negative than the measured ones.", "threshold_shift_of_all_cells_V": {"mean": -0.633, "standard_error": 0.081, "cells": 126, "mean_from_the_stack_with_no_layer": -0.372}, "r2SCAN": {"vacuum_step_hafnia_less_silica_eV": -0.627, "slab_gap_eV": 3.857, "highest_filled_state_shares": {"O": 0.93, "Si": 0.0, "Hf": 0.06, "Li": 0.01, "Al": 0.0}, "lowest_empty_state_shares": {"O": 0.47, "Si": 0.01, "Hf": 0.49, "Li": 0.03, "Al": 0.0}, "threshold_shift_V": -0.602, "largest_force_left_eV_per_angstrom": 0.076, "dopants": {"Al": {"effective_coordination_number": 3.98, "oxygen_bond_angstrom": 1.755, "share_of_its_oxygens_on_Si": 0.5, "share_of_its_oxygens_on_Hf": 0.62}, "Li": {"effective_coordination_number": 3.59, "oxygen_bond_angstrom": 2.013, "share_of_its_oxygens_on_Si": 0.28, "share_of_its_oxygens_on_Hf": 0.83}}, "Si_O_Si_bridges": 44, "oxygens_on_one_Si": 8, "O_O_bonds": 0}, "structure_from_the_learned_potentials": {"cell_angstrom": [10.5, 10.5, 28.0], "elements": "O Si O O Si Si O O O O O Si O Si O Si O O Si O O O O Si Si O Si O Si O Si O O O Si Si O O Si O O O Si O Si O Si Si Si O O O Si Si O O O Si O O O O O O O Si O O O O O O O O O Hf Hf O O O O O O O O Hf O O O O O O O Hf O O O O O O Hf Hf O O O O Hf O Hf Hf O O O Hf Hf O O O O Hf O O O Hf O Hf O O O Hf Hf Hf O Hf O Hf O Hf Hf Hf Hf O O Hf Li O O Li Li Al O O Li Li O Li O Al", "tags": "10000011001001100010110110111100101010111001000100110000111000100000101021221112222212211222121221111221111112211112122111212222222222111122111111111111111111", "positions_angstrom": [[8.339, 9.472, 9.742], [5.124, 1.172, 6.341], [5.323, 3.706, 8.679], [8.865, 1.651, 6.044], [7.66, 2.62, 6.563], [10.136, 1.412, 7.014], [8.322, 1.714, 11.999], [3.558, 0.363, 10.617], [8.237, 4.099, 6.31], [4.528, 6.225, 8.685], [10.078, 9.258, 11.849], [8.641, 9.618, 8.171], [7.549, 8.554, 5.319], [2.974, 0.892, 12.037], [3.207, 2.515, 12.046], [0.167, 6.698, 8.705], [8.772, 8.165, 7.469], [3.753, 8.69, 9.146], [2.832, 9.939, 9.493], [9.89, 0.076, 7.892], [1.221, 3.169, 10.364], [5.906, 1.496, 12.969], [0.75, 8.021, 7.909], [9.766, 7.662, 11.654], [0.466, 10.368, 11.089], [2.434, 0.303, 8.205], [7.296, 8.746, 10.753], [8.114, 7.649, 11.615], [2.471, 3.733, 11.208], [3.405, 4.393, 10.108], [5.025, 7.752, 8.729], [9.002, 6.321, 5.5], [6.201, 1.717, 10.358], [10.246, 2.674, 8.042], [8.694, 3.324, 11.862], [6.013, 2.256, 8.876], [1.391, 0.607, 12.19], [3.163, 4.462, 7.282], [10.358, 2.59, 9.696], [2.262, 4.871, 12.344], [6.751, 9.967, 11.762], [3.552, 1.296, 5.961], [1.809, 5.321, 6.979], [3.69, 0.168, 13.28], [9.44, 5.14, 6.529], [1.423, 5.681, 8.532], [2.34, 0.419, 6.595], [2.541, 5.144, 13.922], [8.935, 7.883, 5.86], [7.305, 10.165, 7.446], [1.444, 9.465, 10.162], [9.876, 3.814, 12.83], [4.047, 4.688, 8.674], [1.264, 8.144, 6.36], [5.156, 1.198, 7.979], [0.493, 4.634, 6.259], [6.128, 8.032, 9.905], [6.837, 1.166, 11.717], [9.148, 3.472, 10.303], [9.471, 5.82, 8.006], [0.996, 1.225, 6.189], [10.416, 8.448, 5.456], [3.054, 6.635, 14.251], [2.024, 6.709, 6.113], [6.22, 2.295, 5.851], [6.49, 9.203, 6.398], [7.465, 2.416, 8.167], [5.609, 8.139, 7.254], [10.288, 7.075, 10.221], [2.268, 9.375, 6.072], [10.271, 1.05, 10.228], [5.518, 10.246, 5.663], [4.286, 5.048, 22.631], [2.917, 5.292, 18.438], [6.771, 10.297, 20.863], [8.246, 3.298, 22.25], [9.478, 6.541, 18.654], [1.617, 9.027, 15.867], [8.706, 5.553, 14.724], [1.521, 3.294, 20.864], [4.289, 8.546, 22.628], [6.768, 3.299, 20.868], [9.493, 3.306, 20.663], [4.289, 1.547, 22.628], [10.396, 6.838, 12.885], [5.656, 5.048, 21.158], [4.246, 10.3, 20.671], [8.184, 7.5, 17.389], [2.546, 2.847, 17.466], [1.521, 6.794, 20.867], [1.846, 1.542, 22.678], [9.541, 1.55, 22.616], [5.151, 1.594, 18.935], [0.408, 5.045, 21.15], [9.713, 10.094, 17.243], [7.1, 8.549, 22.679], [1.846, 5.042, 22.68], [0.184, 1.612, 19.047], [7.515, 9.656, 14.826], [6.45, 10.337, 17.442], [3.027, 10.42, 15.324], [0.411, 8.544, 21.147], [4.242, 6.8, 20.672], [5.466, 5.144, 19.106], [2.944, 8.602, 18.533], [10.299, 3.306, 16.552], [6.395, 1.942, 16.873], [0.249, 5.04, 19.007], [8.009, 9.319, 16.71], [0.411, 1.544, 21.146], [7.102, 1.547, 22.678], [5.284, 3.538, 17.13], [7.934, 2.247, 18.123], [1.198, 9.587, 17.741], [3.944, 3.615, 18.614], [1.846, 8.546, 22.678], [1.837, 1.405, 14.988], [6.77, 6.797, 20.868], [1.524, 10.295, 20.861], [1.592, 3.136, 15.851], [5.503, 8.437, 19.074], [4.786, 6.726, 16.735], [9.539, 5.05, 22.624], [9.695, 3.28, 18.402], [9.541, 8.546, 22.619], [8.247, 6.796, 22.251], [4.241, 3.303, 20.673], [9.494, 6.798, 20.662], [7.099, 5.047, 22.681], [2.992, 3.293, 22.257], [8.247, 10.296, 22.248], [5.658, 1.547, 21.156], [9.497, 10.298, 20.662], [2.993, 10.294, 22.254], [0.273, 8.239, 18.905], [7.168, 4.543, 14.223], [3.028, 0.208, 17.322], [4.027, 6.879, 18.581], [2.993, 6.794, 22.257], [5.659, 8.548, 21.156], [4.574, 10.14, 18.56], [7.067, 2.876, 15.258], [8.272, 4.985, 18.392], [5.822, 10.257, 14.066], [4.651, 4.746, 15.925], [1.073, 5.016, 14.674], [3.337, 3.963, 14.701], [9.133, 0.556, 18.902], [4.404, 2.467, 13.838], [4.613, 7.066, 15.03], [4.982, 0.906, 15.467], [4.616, 8.802, 14.77], [6.746, 6.07, 17.693], [1.374, 7.671, 14.516], [5.654, 5.748, 14.48], [6.949, 3.838, 18.908], [7.36, 4.142, 12.276], [10.09, 5.299, 13.732]]}, "structure_after_r2SCAN": {"cell_angstrom": [10.5, 10.5, 28.0], "elements": "O Si O O Si Si O O O O O Si O Si O Si O O Si O O O O Si Si O Si O Si O Si O O O Si Si O O Si O O O Si O Si O Si Si Si O O O Si Si O O O Si O O O O O O O Si O O O O O O O O O Hf Hf O O O O O O O O Hf O O O O O O O Hf O O O O O O Hf Hf O O O O Hf O Hf Hf O O O Hf Hf O O O O Hf O O O Hf O Hf O O O Hf Hf Hf O Hf O Hf O Hf Hf Hf Hf O O Hf Li O O Li Li Al O O Li Li O Li O Al", "tags": "10000011001001100010110110111100101010111001000100110000111000100000101021221112222212211222121221111221111112211112122111212222222222111122111111111111111111", "positions_angstrom": [[8.336, 9.459, 9.734], [5.124, 1.172, 6.341], [5.323, 3.706, 8.679], [8.865, 1.651, 6.044], [7.66, 2.62, 6.563], [10.136, 1.412, 7.014], [8.193, 1.716, 12.053], [3.512, 0.364, 10.633], [8.237, 4.099, 6.31], [4.528, 6.225, 8.685], [10.051, 9.248, 11.83], [8.641, 9.618, 8.171], [7.549, 8.554, 5.319], [2.876, 0.926, 12.023], [3.129, 2.539, 12.036], [0.167, 6.698, 8.705], [8.772, 8.165, 7.469], [3.753, 8.69, 9.146], [2.813, 9.932, 9.498], [9.89, 0.076, 7.892], [1.133, 3.187, 10.358], [5.723, 1.435, 12.932], [0.75, 8.021, 7.909], [9.72, 7.659, 11.64], [0.396, 10.377, 11.048], [2.434, 0.303, 8.205], [7.273, 8.748, 10.737], [8.078, 7.634, 11.585], [2.392, 3.75, 11.193], [3.357, 4.379, 10.088], [5.025, 7.752, 8.729], [9.002, 6.321, 5.5], [6.17, 1.708, 10.351], [10.246, 2.674, 8.042], [8.541, 3.322, 11.863], [6.013, 2.256, 8.876], [1.288, 0.678, 12.118], [3.163, 4.462, 7.282], [10.27, 2.596, 9.707], [2.132, 4.883, 12.322], [6.694, 9.943, 11.717], [3.552, 1.296, 5.961], [1.809, 5.321, 6.979], [3.468, 0.135, 13.285], [9.44, 5.14, 6.529], [1.423, 5.681, 8.532], [2.34, 0.419, 6.595], [2.326, 5.156, 13.917], [8.935, 7.883, 5.86], [7.305, 10.165, 7.446], [1.4, 9.482, 10.135], [9.723, 3.832, 12.816], [4.047, 4.688, 8.674], [1.264, 8.144, 6.36], [5.156, 1.198, 7.979], [0.493, 4.634, 6.259], [6.122, 8.013, 9.891], [6.73, 1.124, 11.737], [9.031, 3.446, 10.304], [9.471, 5.82, 8.006], [0.996, 1.225, 6.189], [10.416, 8.448, 5.456], [2.784, 6.667, 14.239], [2.024, 6.709, 6.113], [6.22, 2.295, 5.851], [6.49, 9.203, 6.398], [7.465, 2.416, 8.167], [5.609, 8.139, 7.254], [10.28, 7.068, 10.221], [2.268, 9.375, 6.072], [10.156, 1.047, 10.209], [5.518, 10.246, 5.663], [3.838, 5.083, 22.645], [2.501, 5.321, 18.454], [6.322, 10.332, 20.878], [7.797, 3.332, 22.264], [9.07, 6.575, 18.671], [1.247, 9.057, 15.861], [8.477, 5.588, 14.673], [1.072, 3.329, 20.879], [3.84, 8.581, 22.642], [6.319, 3.333, 20.882], [9.044, 3.341, 20.677], [3.84, 1.582, 22.642], [10.292, 6.836, 12.895], [5.207, 5.083, 21.172], [3.797, 10.334, 20.685], [7.755, 7.532, 17.422], [2.19, 2.857, 17.439], [1.072, 6.829, 20.881], [1.398, 1.577, 22.692], [9.092, 1.584, 22.631], [4.752, 1.629, 18.961], [-0.042, 5.08, 21.164], [9.32, 10.115, 17.248], [6.652, 8.584, 22.693], [1.397, 5.077, 22.694], [-0.214, 1.642, 19.044], [7.184, 9.656, 14.861], [6.048, 10.394, 17.443], [2.675, 10.426, 15.328], [-0.038, 8.578, 21.161], [3.793, 6.834, 20.686], [5.045, 5.188, 19.12], [2.529, 8.624, 18.527], [9.983, 3.332, 16.534], [6.013, 2.016, 16.863], [-0.164, 5.077, 19.017], [7.61, 9.347, 16.755], [-0.038, 1.578, 21.161], [6.652, 1.581, 22.692], [4.908, 3.575, 17.181], [7.57, 2.283, 18.084], [0.81, 9.62, 17.749], [3.535, 3.652, 18.633], [1.398, 8.58, 22.692], [1.516, 1.422, 14.947], [6.321, 6.832, 20.882], [1.074, 10.33, 20.876], [1.274, 3.152, 15.813], [5.086, 8.47, 19.079], [4.416, 6.688, 16.748], [9.09, 5.085, 22.638], [9.328, 3.317, 18.378], [9.092, 8.581, 22.633], [7.798, 6.83, 22.265], [3.792, 3.338, 20.687], [9.045, 6.833, 20.676], [6.65, 5.082, 22.695], [2.543, 3.328, 22.271], [7.798, 10.331, 22.262], [5.209, 1.582, 21.17], [9.048, 10.333, 20.676], [2.544, 10.328, 22.268], [-0.142, 8.277, 18.903], [6.898, 4.648, 14.161], [2.673, 0.233, 17.304], [3.616, 6.901, 18.591], [2.544, 6.828, 22.271], [5.21, 8.583, 21.17], [4.188, 10.184, 18.579], [6.62, 3.022, 15.226], [7.875, 5.009, 18.381], [5.5, 10.284, 14.113], [4.41, 4.793, 15.938], [0.85, 5.02, 14.654], [3.108, 3.985, 14.718], [8.73, 0.597, 18.9], [4.297, 2.51, 14.0], [4.308, 7.112, 15.062], [4.662, 0.997, 15.439], [4.283, 8.851, 14.877], [6.341, 6.088, 17.743], [1.082, 7.662, 14.498], [5.412, 5.881, 14.442], [6.565, 3.861, 18.943], [7.2, 4.151, 12.242], [9.876, 5.311, 13.718]]}, "run_times": ["melt and quench of 2 cells with the learned potential PET-MAD, 64 runs (158 atoms): 1,994 to 8,509 s each on 4 vCPUs (AMD EPYC, Intel Xeon).", "r²SCAN relaxation, 126 runs (158 atoms): 89 to 1,089 s each on 16 vCPUs (AMD EPYC, Intel Xeon).", "HSE06 single point, 4 runs (158 atoms): 384 to 628 s each on 16 vCPUs (AMD EPYC, Intel Xeon)."]}